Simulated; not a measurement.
{"material": "amorphous Co₅₇Cr₃₀B₁₃", "nominal_atomic_percent": {"B": 13.0, "Co": 57.0, "Cr": 30.0}, "how_its_cells_were_made": "The learned potential PET-OMat-S 1.0 cooled 4 melts of about 100 atoms (starting temperature 2500 to 2600 K) at 68 to 210 K/ps, with its pressure corrected to DFT's, to 45% of their starting temperature, and then to 300 K in a few ps. VASP, in r²SCAN at one k-point, with collinear spin from a ferromagnetic start, then relaxed each glass's atoms and volume at 0 K. So fast a quench leaves more disorder than a real glass has, and the composition may really crystallise or unmix.", "cell": "Number 3 of 4. One cell's values scatter about the glass's.", "atoms_in_the_cell": {"B": 13, "Co": 57, "Cr": 30}, "structure": {"method": "A learned potential's quench, relaxed in r²SCAN by VASP.", "cubic_cell_side_angstrom": 10.276, "positions_angstrom": {"B": [[0.83, 4.63, 7.02], [7.14, 3.08, 9.97], [4.16, 2.07, 5.56], [8.92, 10.19, 10.04], [4.3, 0.05, 1.33], [5.07, 9.42, 6.37], [7.82, 1.75, 4.76], [5.16, 5.31, 5.38], [7.98, 4.16, 2.68], [2.22, 3.84, 6.45], [2.25, 1.19, 8.34], [8.3, 6.92, 9.62], [5.49, 9.84, 0.04]], "Co": [[1.82, 5.36, 3.89], [1.98, 6.84, 9.72], [3.18, 8.16, 6.76], [6.54, 6.78, 8.27], [2.27, 5.99, 6.34], [2.29, 9.27, 8.85], [8.48, 6.12, 3.46], [3.52, 2.63, 1.38], [9.45, 2.04, 3.25], [0.5, 6.65, 2.56], [7.71, 1.75, 6.69], [4.05, 6.87, 8.65], [8.17, 10.2, 3.94], [6.13, 6.67, 4.13], [8.83, 3.86, 0.88], [0.62, 2.38, 1.29], [5.06, 9.04, 8.41], [10.09, 4.37, 2.9], [1.1, 8.53, 0.84], [8.4, 1.68, 0.88], [3.75, 4.59, 2.76], [3.65, 4.04, 5.16], [2.17, 1.87, 5.54], [7.14, 2.25, 2.98], [1.07, 0.08, 6.98], [6.26, 4.54, 3.72], [9.69, 9.11, 5.79], [7.14, 8.15, 2.74], [10.05, 6.05, 0.4], [5.25, 6.24, 1.97], [9.16, 0.17, 7.92], [4.86, 4.84, 7.34], [3.84, 0.73, 9.57], [10.05, 8.45, 9.27], [1.45, 7.99, 5.0], [4.76, 2.55, 3.52], [1.58, 4.59, 1.28], [0.34, 3.96, 9.53], [7.63, 5.92, 1.31], [2.08, 8.73, 2.86], [8.89, 2.4, 8.88], [9.72, 8.38, 3.45], [2.81, 6.71, 1.85], [3.7, 8.57, 0.33], [3.45, 0.7, 3.16], [5.78, 0.2, 2.89], [3.44, 2.68, 7.47], [2.32, 2.71, 9.76], [7.96, 7.83, 5.04], [0.96, 8.01, 7.3], [3.49, 9.45, 4.79], [5.86, 8.89, 4.62], [6.84, 3.58, 7.93], [8.32, 4.98, 9.18], [0.93, 2.58, 7.57], [2.18, 0.47, 1.25], [0.62, 3.72, 5.21]], "Cr": [[7.5, 8.89, 9.12], [3.71, 6.88, 4.35], [6.16, 7.74, 0.36], [4.58, 8.49, 2.56], [7.25, 5.6, 6.11], [9.83, 1.46, 5.71], [0.94, 0.25, 4.13], [5.45, 1.29, 7.42], [4.93, 3.04, 9.38], [6.05, 3.89, 1.46], [8.65, 7.44, 7.39], [5.83, 0.9, 5.1], [8.83, 8.11, 1.06], [5.39, 7.24, 6.4], [6.95, 0.94, 9.18], [2.52, 4.75, 8.44], [9.96, 0.06, 1.8], [7.36, 9.92, 1.28], [1.9, 2.77, 3.32], [9.99, 6.09, 5.51], [9.13, 3.97, 7.1], [0.55, 0.83, 9.6], [8.46, 3.81, 4.79], [3.45, 0.3, 6.89], [0.1, 6.09, 8.26], [5.93, 5.2, 9.76], [5.74, 1.64, 0.89], [7.17, 9.56, 6.76], [6.06, 3.24, 5.65], [3.78, 5.11, 0.33]]}}, "density": {"method": "The volume that VASP's r²SCAN gave after the learned potential's quench.", "known_error": "Against 31 measured amorphous metals it was 3% high on average, and its root-mean-square error in a change was 9%.", "g_per_cm3": 7.74}}